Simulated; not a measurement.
{"formula": "Zn3Se2S", "space_group": "Cc", "property": "quasiparticle band gap", "method": {"name": "G₀W₀ from r²SCAN, without phonons or spin–orbit coupling, but for the values that name the coupling", "program": "dft", "known_error": "In our tests on 44 semiconductors without heavy atoms, none an oxide, G₀W₀ from r²SCAN missed the measured band gap by 0.15 eV on average, and was more often too wide."}, "notes": ["For the gap with spin–orbit coupling, each band edge is moved as the coupling moves it in r²SCAN.", "The DFT code gives the quasiparticle levels, and our own scripts extrapolate them in plane waves and k-points and interpolate them onto a denser mesh of k-points."], "values": {"band_gap_eV": 2.94, "gap_type": "direct", "valence_top_at": "Γ", "conduction_bottom_at": "Γ", "least_direct_gap_eV": 2.94, "numerical_error_eV": 0.06, "quasiparticle_weight_at_valence_top": 0.79, "quasiparticle_weight_at_conduction_bottom": 0.81, "gap_between_the_same_states_in_r²SCAN_eV": 2.1, "gap_between_the_same_states_with_bare_exchange_eV": 8.8, "band_gap_with_spin_orbit_eV": 2.86, "least_direct_gap_with_spin_orbit_eV": 2.86}, "structure": {"cell": {"a": 6.825, "b": 11.823, "c": 6.822, "beta": 109.44}, "sites": [["Zn", "4a", 0, 0.0775, 0], ["Zn", "4a", 0.0034, 0.2432, 0.513], ["Zn", "4a", 0.0186, 0.4165, 0.0135], ["Se", "4a", 0.3817, 0.084, 0.1335], ["Se", "4a", 0.3826, 0.2521, 0.6334], ["S", "4a", 0.3823, 0.4187, 0.1342]], "relaxed_in": "r²SCAN", "starting_structure": "a calculated one from the Alexandria database"}, "ground_state": {"method": "r²SCAN", "program": "dft", "energy_above_hull_meV_per_atom": 5, "band_gap_eV": 2.1, "magnetic_order": "none"}, "notes_on_the_results": {"notes": ["On 48 k-points, with the screening and the empty bands cut off at 100 eV, G₀W₀'s gap is an unconverged 2.95 eV. Extrapolating the mesh, from 24 and 48 points, changes that by +0.01 eV. Extrapolating the basis, by runs with harder PAW files and cutoffs of up to 260 eV on a coarser mesh, and by a remainder that is fitted to higher cutoffs in small cells, changes it by −0.01 eV. The numerical error is about ±0.06 eV, mostly from the basis."]}, "run_times": {"this_property": ["G₀W₀@r²SCAN quasiparticle energies with their ground state, 3 runs (12 atoms): from 11 s (4 k-points, 663 bands, 100 eV screening cutoff) to 25 s (4 k-points, 732 bands, 105 eV screening cutoff) on 4 vCPUs (AMD EPYC), summing to 55 s.", "G₀W₀@r²SCAN quasiparticle energies with their ground state, 3 runs (12 atoms): from 17 s (4 k-points, 1,347 bands, 165 eV screening cutoff) to 48 s (4 k-points, 2,569 bands, 260 eV screening cutoff) on 16 vCPUs (AMD EPYC), summing to 99 s.", "G₀W₀@r²SCAN quasiparticle energies with their ground state (12 atoms, 48 k-points, 663 bands, 100 eV screening cutoff): 79 s on 60 vCPUs (Intel Xeon).", "r²SCAN single point with band energies (12 atoms, 36 k-points, bands at 21 k-points): 30 s on 4 vCPUs (AMD EPYC 7R13).", "r²SCAN+SOC single point with band energies (12 atoms, 36 k-points, with a search for the band edges over many further k-points): 25 s on 16 vCPUs (AMD EPYC).", "Together these used 2.0 vCPU-hours."]}}